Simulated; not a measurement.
{"formula": "K2BeSnSe4", "space_group": "I-4", "property": "effective masses", "method": {"name": "r²SCAN+rVV10 without spin–orbit coupling or phonons, as the bare bands' conductivity masses, averaged over each edge's carriers at 300 K", "program": "The DFT code and BoltzTraP2 26.3.1", "known_error": "In our tests against HSE06 with spin–orbit coupling, r²SCAN's mean masses were 8% off for the electrons of 12 semiconductors and 13% off for the holes of nine, which were mostly too light."}, "notes": ["A carrier's mass is the harmonic mean over directions.", "The distance to the next band is the least at one k-point, among the states within 0.1 eV of the edge.", "Spin–orbit coupling on its heavy atoms can change the masses markedly.", "The remaining notes are on the crystal's structure and ground state.", "The gap in r²SCAN+rVV10 is typically 20 to 30% too narrow, by our tests."], "values": {"electron_mass_mₑ": 0.48, "electron_masses_by_direction_mₑ": {"in the ab plane": 0.48, "along c": 0.47}, "electron_density_of_states_mass_mₑ": 0.43, "effective_density_of_conduction_states_at_300_K_per_cm3": 7.2e+18, "conduction_bottom_at": "Γ", "distance_to_the_next_conduction_band_eV": 1.36, "hole_mass_mₑ": 0.69, "hole_masses_by_direction_mₑ": {"in the ab plane": 1.0, "along c": 0.43}, "hole_density_of_states_mass_mₑ": 0.7, "effective_density_of_valence_states_at_300_K_per_cm3": 1.5e+19, "valence_top_at": "Γ", "distance_to_the_next_valence_band_eV": 0.65}, "structure": {"cell": {"a": 7.242, "c": 8.482}, "sites": [["K", "2a", 0, 0, 0], ["K", "2c", 0, 0.5, 0.25], ["Be", "2b", 0, 0, 0.5], ["Sn", "2d", 0, 0.5, 0.75], ["Se", "8g", 0.159, 0.236, 0.6053]], "relaxed_in": "r²SCAN+rVV10", "starting_structure": "a calculated one from the Alexandria database"}, "ground_state": {"method": "r²SCAN+rVV10", "program": "dft", "energy_above_hull_meV_per_atom": 27, "magnetic_order": "none"}, "run_times": {"this_property": ["r²SCAN+rVV10 single point with band energies, 2 runs (8 atoms, 4×4×4 k-mesh): 13 s (bands at 42 k-points) and 14 s (bands at 30 k-points) on 4 vCPUs (Intel Xeon).", "r²SCAN+rVV10 single point with band energies, 4 runs (8 atoms, 4×4×4 k-mesh): from 10 s to 19 s (both of those: bands at 320 k-points) on 16 vCPUs, summing to 54 s.", "BoltzTraP2, band interpolation and Boltzmann transport (8 atoms, 3 bands, 327 irreducible k-points): 12 s on 4 vCPUs (Intel Xeon).", "Together these used 17 vCPU-minutes."]}}